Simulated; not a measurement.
{"formula": "AlN", "space_group": "P6_3mc", "property": "point defect", "of": {"defect": "N on Al's site", "site": ["Al", "2a", 0, 0, 0]}, "method": {"name": "HSE06 supercell at one k-point, with the atoms held where r²SCAN left them after a search in PBEsol, and corrected for its size", "program": "VASP 6.6.1, with our DFT code for the band gap and the permittivities, and pydefect 0.10.1 for the correction", "known_error": "This sort of defect wasn't checked systematically, but donors' levels deeper than 0.1 eV were 0.3 eV from measured ones on average, and anion vacancies' 0.5 eV."}, "notes": ["Each charge's spin was chosen at a k-point that splits degenerate levels, and in PBEsol unless another came close there, so a higher one may be the true one. Only the nearest neighbours are listed, so longer bonds may be left out.", "The remaining notes are on the crystal's structure and ground state.", "A crystal with this formula and space group has been made, but this one began from another, predicted structure, and needn't have the same arrangement of atoms.", "The gap in r²SCAN is typically 20 to 30% too narrow, by our tests."], "caution": "Some of these results are doubtful; see the notes after them.", "structure": {"cell": {"a": 3.097, "c": 10.034}, "sites": [["Al", "2a", 0, 0, 0], ["Al", "2b", "1/3", "2/3", 0.2489], ["N", "2a", 0, 0, 0.3105], ["N", "2b", "1/3", "2/3", 0.0605]], "relaxed_in": "r²SCAN", "starting_structure": "a calculated one from the Open Quantum Materials Database"}, "values": {"host_band_gap_eV": 5.31, "stable_charges": [2, 1, 0, -1, -2], "further_charges_may_be_stable": true, "transition_levels": [{"charges": "+2/+1", "above_valence_band_eV": 1.45, "below_conduction_band_eV": 3.85}, {"charges": "+1/0", "above_valence_band_eV": 2.2, "below_conduction_band_eV": 3.11}, {"charges": "0/-1", "above_valence_band_eV": 2.9, "below_conduction_band_eV": 2.41}, {"charges": "-1/-2", "above_valence_band_eV": 3.93, "below_conduction_band_eV": 1.38}]}, "ground_state": {"method": "r²SCAN", "program": "our DFT code", "energy_above_hull_meV_per_atom": 13, "magnetic_order": "none"}, "notes_on_the_results": {"notes": ["Charges from +2 to −2 were calculated, in a supercell of 96 atoms whose images lie 10.0 Å apart. There, at one mean-value k-point, away from Γ, VASP relaxed 23 defect structures with PBEsol, and then, with r²SCAN, the best at each charge that the defect held. A relaxation stops, often at its first step in the second functional, once it is predicted to gain under 4 meV more in the first or 8 meV in the second, and that gain is counted. One that runs out of steps may have up to 50 meV left. The size correction (after Kumagai and Oba) uses a static permittivity of 7.9 to 8.5 by axis. Of two sites it is on the one that is lowest at a charge of +2, by 0.05 eV in PBEsol. Its other charges were started only there, and on another site its levels may differ.", "VASP then ran HSE06 on five of the defect's structures and on the perfect cell, with the atoms held. Those are the states that were stable in r²SCAN or might become so, and the hybrid hasn't tested any other charge. The valence-band top is the perfect cell's highest level, moved by r²SCAN's step from its k-point to the true top, and the gap of 5.3 eV is HSE06's by our DFT code.", "As the Fermi level rises through the gap, the defect's charge seems to go from +2 to +1, then 0, then −1, then −2. (+2/+1) lies 1.45 eV above the valence-band top and 3.85 eV below the conduction-band bottom. (+1/0) lies 2.20 eV above the valence-band top and 3.11 eV below the conduction-band bottom. (0/−1) lies 2.90 eV above the valence-band top and 2.41 eV below the conduction-band bottom. (−1/−2) lies 3.93 eV above the valence-band top and 1.38 eV below the conduction-band bottom.", "Counting from the valence-band top, the study from r²SCAN's energies, in the same gap, has (+2/+1) at 1.37 eV; (+1/0) at 2.34 eV; (0/−1) at 2.84 eV; (−1/−2) at 3.88 eV.", "At a charge of +2, it has 4 N at 1.56 Å, where Al had 4 N at 1.89 Å. At a charge of +1, with one unpaired electron and 83% of the atoms' spin on two N, it has 3 N at 1.51 Å, where Al had 4 N at 1.89 Å (of which 1 N is now 2.40 Å away), and lies 0.3 Å off the site. At a charge of 0, it has 3 N at 1.56 Å, where Al had 4 N at 1.89 Å (of which 1 N is now 3.04 Å away), and lies 0.9 Å off the site. At a charge of −1, with one unpaired electron and 68% of the atoms' spin on one N, it has 2 N at 1.49 Å, where Al had 4 N at 1.89 Å (of which 2 N are now 2.51 to 3.08 Å away), and lies 1.0 Å off the site. At a charge of −2, with two unpaired electrons and 67% of the atoms' spin on one N, it has 1 N at 1.37 Å, where Al had 4 N at 1.89 Å (of which 3 N are now 2.48 to 3.12 Å away), and lies 1.2 Å off the site.", "At a charge of −2, HSE06 leaves a force of 1.2 eV/Å, net of any in the perfect cell, on an atom, so that state might gain up to some tenths of an eV by relaxing.", "The study in r²SCAN has these doubts, which the hybrid hasn't tested. A separate search, for the crystal's doping limits, found this defect lower, with a formation energy at the valence-band top of 20.69 eV at a charge of −3, though perhaps on another site. So a stable charge or a level may be missing or wrong here.", "In r²SCAN another spin lay about as low at a charge of −2. The hybrid wasn't run with that spin, so such a charge may be more stable than it seems here.", "HSE06 often makes so wide a gap too narrow, by a few tenths of an eV or, in the widest, by over 2 eV, so levels may lie further from one edge or both than is given, and one just inside the true gap may be missed.", "The remaining notes are on the crystal's structure and ground state.", "The crystal lies 13 meV per atom above another structure of this formula, a measured one (COD 9008860) in space group P6_3mc too but with its atoms arranged differently."]}, "run_times": {"this_property": ["Our DFT code, r²SCAN single point (8 atoms, 192 k-points): 7 s on 4 vCPUs (AMD EPYC).", "Our DFT code, HSE06 single point (8 atoms, 72 k-points): 8 s on 16 vCPUs (AMD EPYC).", "Our DFT code, r²SCAN single point with band energies (8 atoms, 300 k-points, bands at 4 k-points): 7 s on 4 vCPUs (AMD EPYC).", "Our DFT code, r²SCAN DFPT Γ-point phonons, permittivity and Born charges with their ground state (8 atoms, 192 k-points, further k-points of its own for the field's response): 11 s on 16 vCPUs (AMD EPYC).", "pydefect, finite-size charge corrections, 27 runs: 2 to 3 s each on 4 vCPUs (AMD EPYC), summing to 62 s.", "Its runs, timed or not, include those on the perfect crystal, and the semilocal search for the defect's structures."]}}